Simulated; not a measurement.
{"formula": "Pb2CdO2Cl2", "space_group": "C2/m", "property": "refractive index and optical absorption", "method": {"name": "r²SCAN+rVV10 by independent particles, moved to HSE06's gap, without excitons, local fields, phonons or spin–orbit coupling", "program": "dft", "known_error": "In our tests on 54 crystals with direct gaps over 1.2 eV, it missed the refractive index measured below the gap by 3% on average, while Abbe numbers were about a quarter too high, and absorption near the edge was often only half the measured."}, "notes": ["Local fields would lower the index and the absorption most for light polarised perpendicular to its layers. In our tests on four layered semiconductors, that index less the one within the layers was 0.2 to 0.6 too high, so a large birefringence may be half the real one, and a small one many times too small or of the wrong sign. If p, d or f levels of Pb form a band edge, spin–orbit coupling mixes them, which can brighten a weak or forbidden transition, though not one that parity forbids, and can shrink the spread between polarisations.", "The onsets share the error of HSE06's gap. In our tests on 150 semiconductors to which it gave 1 to 4 eV, HSE06 missed the measured gap by 0.3 eV on average, and was up to about 1 eV too narrow in ionic ones.", "In our tests on five halides of Tl or Pb, HSE06's gap with the coupling was 0.4 to 1.0 eV narrower than the measured one.", "Coordinates of k are in the reciprocal axes of the conventional cell.", "The remaining notes are on the crystal's structure and ground state.", "The gap in r²SCAN+rVV10 is typically 20 to 30% too narrow, by our tests.", "With spin–orbit coupling a gap in r²SCAN+rVV10 is usually too narrow, so it needn't be nearer the real one than the gap without."], "caution": "Some of these results are doubtful; see the notes after them.", "values": {"refractive_index_at_long_wavelengths": 2.13, "electronic_permittivity": 4.54, "refractive_index_at_589_nm": 2.21, "refractive_index_at_589_nm_by_polarisation": {"perpendicular to the bc plane": 2.19, "along c": 2.19, "along b": 2.24}, "birefringence_at_long_wavelengths": 0.057, "birefringence_at_589_nm": 0.056, "abbe_number": 20, "onset_of_direct_absorption_at_1_per_μm_eV": 3.51, "onset_above_band_gap_eV": 0.17, "onset_of_direct_absorption_at_10_per_μm_eV": 4.52, "direct_absorption_at_589_nm_per_μm": 0, "efficiency_of_an_ideal_solar_cell_0.5_μm_thick_by_direct_absorption_percent": 1.1}, "structure": {"cell": {"a": 12.288, "b": 3.807, "c": 7.677, "beta": 123.52}, "sites": [["Pb", "4i", 0.183, 0, 0.7587], ["Cd", "2a", 0, 0, 0], ["O", "4i", 0.1947, 0, 0.0688], ["Cl", "4i", 0.432, 0, 0.7014]], "relaxed_in": "r²SCAN+rVV10", "starting_structure": "a calculated one from the Materials Project"}, "ground_state": {"method": "r²SCAN+rVV10", "program": "dft", "energy_above_hull_meV_per_atom": 0, "magnetic_order": "none"}, "notes_on_the_results": {"notes": ["Every transition is moved up by 0.61 eV, which makes the least direct gap 3.50 eV, as in HSE06. The band gap in HSE06 is 3.35 eV, and without phonons nothing is absorbed between the two.", "The transition across r²SCAN+rVV10's least direct gap, at a point near k = (1.08, 0, −0.38), is weak: its Kane energy 2|p|²/m is 0.80 eV, as a mean over polarisations. The first transition at that point whose mean Kane energy is 1 eV or more lies 0.99 eV higher.", "Some polarisation reaches 1 per μm at 3.50 eV, and at 4.20 eV all of them do, a spread of 0.70 eV. The first polarisation lies at 57° from a and the last along b, 90° apart.", "Up to 11 eV, the mean ε₂, smoothed, has a peak of 6.4 at 6.2 eV.", "Spin–orbit coupling, which is left out, narrows the least direct gap by 0.13 eV, and may move the onsets by as much."]}, "run_times": {"this_property": ["HSE06 single point with band energies (7 atoms, 72 k-points, bands at 3 k-points): 16 s on 16 vCPUs (AMD EPYC).", "r²SCAN+rVV10 single point with independent-particle optics, 2 runs (7 atoms, 120 k-points): 16 s (1 k-point for the optics, 14 empty bands) and 3.0 min (29 empty bands) on 4 vCPUs (AMD EPYC).", "Together these used 17 vCPU-minutes."]}}